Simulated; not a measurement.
{"material": "amorphous Ge₁₇Se₅₅Te₂₈", "nominal_atomic_percent": {"Ge": 17.0, "Se": 55.0, "Te": 28.0}, "how_its_cells_were_made": "A learned potential (a NEP) cooled 6 melts of about 100 atoms (starting temperature 1200 K) at 0.7 K/ps, under 0.3 GPa, and another, PET-MAD, annealed them. VASP, in r²SCAN+rVV10 without spin, then relaxed each glass's atoms and volume at 0 K. The melts were cooled under a load, which was chosen to bring six trial glasses near their measured densities. So fast a quench leaves more disorder than a real glass has, and the composition may really crystallise or unmix.", "cell": "Number 3 of 6. One cell's values scatter about the glass's.", "atoms_in_the_cell": {"Ge": 17, "Se": 55, "Te": 28}, "structure": {"method": "A learned potential's quench, last relaxed in r²SCAN+rVV10 by our DFT code.", "cubic_cell_side_angstrom": 14.773, "positions_angstrom": {"Ge": [[5.35, 0.1, 10.33], [5.53, 14.27, 2.22], [11.21, 5.39, 1.08], [0.77, 13.39, 2.65], [9.43, 4.53, 9.73], [7.49, 0.96, 5.28], [1.97, 4.79, 3.33], [0.08, 11.51, 10.33], [10.54, 0.68, 3.52], [9.84, 12.02, 12.88], [1.28, 4.19, 9.94], [8.12, 1.88, 8.99], [13.34, 6.02, 4.1], [12.67, 13.97, 11.85], [9.03, 14.19, 0.59], [2.08, 9.4, 6.74], [11.16, 11.62, 9.5]], "Se": [[5.59, 8.79, 14.31], [8.76, 13.99, 6.28], [3.59, 4.25, 4.98], [14.43, 7.24, 2.28], [11.06, 7.73, 0.76], [12.44, 1.43, 12.56], [0.69, 3.96, 7.64], [9.18, 11.98, 1.53], [13.38, 12.92, 3.68], [1.86, 7.17, 3.1], [0.93, 8.14, 8.42], [9.36, 4.0, 0.45], [7.19, 0.79, 1.13], [11.04, 0.56, 1.21], [0.2, 13.52, 11.62], [8.96, 10.5, 14.45], [10.43, 11.33, 7.29], [4.31, 1.31, 8.52], [14.46, 4.98, 11.51], [3.98, 8.4, 5.73], [13.75, 2.81, 1.18], [12.9, 10.14, 10.21], [13.1, 6.89, 6.34], [10.43, 2.37, 9.33], [14.65, 4.03, 4.17], [0.53, 9.62, 5.03], [11.92, 9.48, 4.21], [1.7, 10.5, 11.68], [5.34, 0.28, 4.49], [9.7, 5.67, 7.65], [8.76, 14.1, 13.03], [12.12, 12.22, 13.36], [2.82, 11.41, 7.78], [10.17, 5.54, 11.74], [5.91, 10.14, 10.73], [0.92, 0.93, 3.28], [9.78, 13.31, 4.26], [6.95, 2.5, 7.01], [1.38, 2.06, 10.97], [4.24, 12.88, 10.78], [11.2, 5.17, 3.46], [13.2, 4.78, 14.73], [3.57, 0.33, 1.15], [8.89, 2.33, 3.94], [0.61, 12.13, 8.05], [5.28, 1.3, 12.41], [2.58, 12.46, 3.91], [9.2, 11.12, 10.78], [5.94, 11.93, 2.05], [11.67, 13.92, 9.69], [7.26, 3.67, 10.29], [0.59, 12.7, 0.39], [12.08, 1.76, 5.0], [2.35, 3.8, 1.19], [7.63, 14.45, 9.64]], "Te": [[5.95, 5.97, 1.37], [5.4, 8.26, 8.02], [0.41, 10.23, 1.18], [2.3, 5.73, 6.67], [4.85, 3.41, 1.42], [8.02, 9.87, 7.6], [2.55, 8.28, 10.45], [7.6, 10.14, 4.94], [3.81, 14.16, 13.45], [14.59, 1.51, 13.95], [6.91, 7.79, 10.71], [8.81, 7.78, 4.15], [13.09, 10.45, 6.24], [12.26, 8.22, 13.27], [0.14, 7.46, 12.09], [7.78, 5.61, 14.09], [6.67, 6.06, 4.55], [12.6, 10.95, 2.13], [1.97, 0.54, 9.04], [14.25, 0.5, 5.37], [3.86, 5.13, 12.78], [3.31, 7.71, 13.63], [6.48, 5.8, 7.32], [12.2, 4.81, 7.46], [3.61, 10.83, 2.29], [5.24, 11.03, 13.11], [3.66, 5.34, 10.02], [9.84, 8.1, 11.41]]}}, "density": {"method": "The volume that VASP's r²SCAN+rVV10 gave after the learned potential's quench.", "known_error": "It was about 4% under the measured density in 32 chalcogenide glasses and films.", "g_per_cm3": 4.71}, "thermal_conductivity": {"method": "Calculated by the harmonic theory of Allen and Feldman, in r²SCAN+rVV10 without spin, by our plane-wave PAW DFT code. That relaxed the cell's atoms again at its volume, to 0.003 eV/Å, and found its force constants by perturbation theory, at 300 eV and Γ. They were interpolated to 4×4×4 wavevectors, with the long-ranged forces of the Born charges. A mode's diffusivity sums its couplings to the others by the heat flux, and we gave that sum's delta function a Gaussian's standard deviation of 0.34 meV, which is four spacings of the lower half of the modes. The modes have Bose–Einstein statistics, and the structure is frozen at every temperature. Anharmonicity, the long free paths of sound waves, any electrons' heat and a film's interfaces are left out.", "known_error": "It usually reads low, and it failed its check on changes. For about 35 chalcogenide glasses and films at room temperature, it gave a median of about 0.75 of the measured value, and 0.6 to 1.15 for eight in ten. Most bulk selenides read about 0.7, as did Ge₂Sb₂Te₅, the best-measured film, while one laboratory's films and two Te-rich glasses mostly read high. It followed the changes among bulk Ge–Ga–Se glasses, but among like tellurides it did worse than assuming none. Other temperatures are unchecked, and many such glasses soften or crystallise below 600 K.", "at_300_k_w_per_m_k": 0.129, "along_x_y_and_z_at_300_k_w_per_m_k": [0.144, 0.117, 0.125], "by_temperature_w_per_m_k": {"100 K": 0.119, "150 K": 0.125, "200 K": 0.127, "250 K": 0.128, "300 K": 0.129, "400 K": 0.129, "500 K": 0.13, "600 K": 0.13}}, "dielectric_response": {"method": "Perturbation theory in r²SCAN+rVV10 by our DFT code, on one shifted k-point, with the ions' part from the harmonic modes at Γ. One soft mode can dominate that part in a cell.", "known_error": "These weren't checked against measurements, and defect levels in a quenched cell's gap can inflate them. In 99 chalcogenide cells the electronic constant was a median 6% above that of a method in VASP, and the static one 9%. In this cell, the program warned that the k-points may be too few for this response.", "electronic_dielectric_constant": 10.0, "static_dielectric_constant": 27.2, "mean_born_charges_e": {"Ge": 2.52, "Se": -1.13, "Te": 0.69}}, "run_times": ["r²SCAN+rVV10 relaxation, perturbation theory with a field and Allen–Feldman sums in our DFT code (100 atoms): 1,516 s on 16 vCPUs (AMD EPYC)."]}